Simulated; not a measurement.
{"series": "Capture at the (-1/-2) level of Al_Ge in germanium, alone and with a neighbouring defect", "what_changes": "the neighbour", "about": "These values are gathered from the members' own records, and the series may have further members that aren't given here. A pair of members is compared in the methods that have both. The methods disagree on it if two put it in opposite orders, each by more than any stated margin, and it's otherwise too close to tell if one is within that margin. Signs are counted likewise. A percentage is null where the mean size is within the margin. Agreement between methods doesn't show that they're right.", "quantities": [{"quantity": "the level above the valence band, in eV", "methods_and_checks": ["DFT, in supercells of 120 to 224 sites, with the screened hybrid HSE06, r²SCAN with 1/ε∞ of exact exchange (DD-r²SCAN), the middle-range hybrid HISS and plain r²SCAN. Each has its own band edges and its own curves, along the line between the two charges' minima. A small v is a vacancy. HSE06's levels passed their lab check, missing 55 measured ones, mostly in Si, Ge and GaN, by 0.13 eV on average (10% of the gap), while HISS's and r²SCAN's failed it. HSE06's differences within a host missed by 0.14 eV, nearly their own mean size, its only three in oxides were about 0.4 eV too shallow, and no gate oxide or silicon nitride was checked."], "members": [{"member": "Al_Ge–N_Ge", "note": "-1 is never the stable charge. Its own record has further notes.", "HSE06": 0.52, "HISS": 0.74}, {"member": "Al_Ge–Al_Ge", "note": "Its own record has further notes.", "DD-r²SCAN": 0.31}, {"member": "Al_Ge–Ga_Ge", "note": "Its own record has further notes.", "HSE06": 0.26, "HISS": 0.4}, {"member": "Al_Ge–In_Ge", "note": "Its own record has further notes.", "HSE06": 0.44, "DD-r²SCAN": 0.41, "HISS": 0.6}]}, {"quantity": "the mean of the two charges' relaxation energies, in eV", "methods_and_checks": ["DFT, in supercells of 120 to 224 sites, with the screened hybrid HSE06, r²SCAN with 1/ε∞ of exact exchange (DD-r²SCAN), the middle-range hybrid HISS and plain r²SCAN. Each has its own band edges and its own curves, along the line between the two charges' minima. A small v is a vacancy. These missed their lab check: 20 in HSE06, mostly in GaN, were too large by 0.17 eV on average (53% of their mean), as an offset and not a factor, though changes within a host were good to 28%."], "members": [{"member": "Al_Ge–N_Ge", "note": "-1 is never the stable charge. Its own record has further notes."}, {"member": "Al_Ge–Al_Ge", "note": "Its own record has further notes. HSE06's and DD-r²SCAN's rest on an extended curve."}, {"member": "Al_Ge–Ga_Ge", "note": "Its own record has further notes. HSE06's, DD-r²SCAN's and HISS's rest on an extended curve."}, {"member": "Al_Ge–In_Ge", "note": "Its own record has further notes."}]}, {"quantity": "the classical barrier to capturing an electron, in eV, where the level is in the gap and the curves give one under 2.5", "methods_and_checks": ["DFT, in supercells of 120 to 224 sites, with the screened hybrid HSE06, r²SCAN with 1/ε∞ of exact exchange (DD-r²SCAN), the middle-range hybrid HISS and plain r²SCAN. Each has its own band edges and its own curves, along the line between the two charges' minima. A small v is a vacancy. These missed their lab check: half of 16 in HSE06 were 0.12 to 2.3 eV where the measured activation energy is under 0.09, so a high one doesn't show that the real capture is slow."], "members": [{"member": "Al_Ge–N_Ge", "note": "-1 is never the stable charge. Its own record has further notes.", "HSE06": 0.0, "DD-r²SCAN": 0.0, "HISS": 0.0, "r²SCAN": 0.03}, {"member": "Al_Ge–Al_Ge", "note": "Its own record has further notes."}, {"member": "Al_Ge–Ga_Ge", "note": "Its own record has further notes. HSE06's rests on an extended curve."}, {"member": "Al_Ge–In_Ge", "note": "Its own record has further notes.", "HSE06": 0.05, "DD-r²SCAN": 0.03, "r²SCAN": 0.0}]}, {"quantity": "the classical barrier to capturing a hole, in eV, where the level is in the gap and the curves give one under 2.5"}]}